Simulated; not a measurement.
{"formula": "MnMo2O8", "space_group": "P-1", "property": "electric field gradients and quadrupole couplings", "method": {"name": "r²SCAN+U+rVV10 (U = 1.7 eV on Mn and 2.7 eV on Mo)", "program": "dft", "known_error": "In our tests on 74 crystals, none a known magnet or with a U, 83 quadrupole couplings lay typically 10% from the measured ones, but small ones can be far off, and in four salts with nearly degenerate d orbitals Fe's Mössbauer splittings were mostly 1.6 to 3 times too large."}, "notes": ["The gradients are for atoms at rest. Vzz is the tensor's principal value of largest size. A coupling is the size of eQVzz/h, for the isotope's tabulated quadrupole moment Q (Stone, IAEA, INDC(NDS)-0833, 2021). A site's number counts its element's sites in the structure's order.", "The gradients are those of the magnetic state, whose order, uneven filling of the orbitals or slight distortion can give a site a gradient or an asymmetry that the structure's symmetry forbids. Where it makes a site's atoms differ, the largest is given. An NQR line leaves out the hyperfine field of that order, which would split it.", "The remaining notes are on the crystal's structure and ground state.", "In our tests on oxides, the gap in r²SCAN with a U missed measured ones by 0.5 eV on average, and was about as often too wide as too narrow.", "r²SCAN+U+rVV10 can choose the wrong magnetic order, or give one to a crystal that really has none."], "caution": "Some of these results are doubtful; see the notes after them.", "structure": {"cell": {"a": 4.739, "b": 5.024, "c": 6.63, "alpha": 65.93, "beta": 79.1, "gamma": 74.49}, "sites": [["Mn", "1a", 0, 0, 0], ["Mo", "2i", 0.2578, 0.3412, 0.1964], ["O", "2i", 0.0992, 0.3744, 0.8436], ["O", "2i", 0.1226, 0.0129, 0.2515], ["O", "2i", 0.3549, 0.3028, 0.4373], ["O", "2i", 0.3666, 0.7486, 0.9703]], "relaxed_in": "r²SCAN+U+rVV10 (U = 1.7 eV on Mn and 2.7 eV on Mo)", "starting_structure": "a calculated one from the Alexandria database"}, "values": {"sites": {"Mn": {"Vzz_1e21_V_per_m2": 2.68, "asymmetry": 0.99, "isotope": "55Mn", "quadrupole_coupling_size_MHz": 21.4, "highest_NQR_line_MHz": 5.67}, "Mo": {"Vzz_1e21_V_per_m2": 6.49, "asymmetry": 0.14, "isotope": "95Mo", "quadrupole_coupling_size_MHz": 3.45, "highest_NQR_line_MHz": 1.03}, "O1": {"Vzz_1e21_V_per_m2": -5.61, "asymmetry": 0.56, "isotope": "17O", "quadrupole_coupling_size_MHz": 3.47, "highest_NQR_line_MHz": 0.988}, "O2": {"Vzz_1e21_V_per_m2": 3.5, "asymmetry": 0.94, "isotope": "17O", "quadrupole_coupling_size_MHz": 2.17, "highest_NQR_line_MHz": 0.579}, "O3": {"Vzz_1e21_V_per_m2": -1.93, "asymmetry": 0.51, "isotope": "17O", "quadrupole_coupling_size_MHz": 1.19, "highest_NQR_line_MHz": 0.342}, "O4": {"Vzz_1e21_V_per_m2": -7.29, "asymmetry": 0.96, "isotope": "17O", "quadrupole_coupling_size_MHz": 4.51, "highest_NQR_line_MHz": 1.2}}}, "ground_state": {"method": "r²SCAN+U+rVV10", "program": "dft", "energy_above_hull_meV_per_atom": 68, "magnetic_order": "antiferromagnetic", "kind_of_order_is_decided_in_this_method": false}, "notes_on_the_results": {"notes": ["By Löwdin's projections, Mn's d orbitals hold 4.94 electrons, and dxy + dx²−y² − (dxz + dyz)/2 − dz² is +0.04, with z along the axis of Vzz. These counts move charge from anions to cations, so they compare only between sites with like neighbours, and to about 0.03 electron. A positive imbalance makes Vzz more positive, but uneven p orbitals, which aren't counted, often outweigh it.", "Where the asymmetry is near 1, Vzz's sign and axis say little.", "The remaining notes are on the crystal's structure and ground state.", "The magnetic order is undecided, since the lowest states are too close to rank with confidence.", "The gap depends on the order: in r²SCAN+U+rVV10 and on the same k-points, another state, with a net moment of 3.0 μB per formula unit, has a gap that is 0.11 eV narrower."]}, "run_times": {"this_property": ["r²SCAN+U+rVV10 single point with electric field gradients (22 atoms, 160 k-points, spin-polarised): 63 s on 16 vCPUs (AMD EPYC).", "r²SCAN+U+rVV10 single point (22 atoms, 160 k-points, spin-polarised): 83 s on 16 vCPUs (AMD EPYC).", "Together these used 39 vCPU-minutes."]}}